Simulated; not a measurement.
{"formula": "CuBr2·4H2O", "space_group": "P2_1/c", "property": "refractive index and optical absorption", "method": {"name": "r²SCAN+rVV10 by independent particles, moved to HSE06's gap, without excitons, local fields, phonons or spin–orbit coupling", "program": "dft", "known_error": "We have no test on magnets, and in our tests on 54 other crystals with direct gaps over 1.2 eV, it missed the refractive index measured below the gap by 3% on average."}, "notes": ["The onsets share the error of HSE06's gap. In our tests on nine magnetic oxides of copper, HSE06's gap was always wider than the measured one, by 1.4 eV on average.", "The remaining notes are on the crystal's structure and ground state.", "Without a U, the gap in r²SCAN+rVV10 of a compound with moments on an open d shell can be several times too narrow.", "r²SCAN+rVV10 can choose the wrong magnetic order, or give one to a crystal that really has none."], "caution": "Some of these results are doubtful; see the notes after them.", "values": {"refractive_index_at_long_wavelengths": 1.75, "electronic_permittivity": 3.07, "refractive_index_at_589_nm": 1.83, "refractive_index_at_589_nm_by_polarisation": {"nearly perpendicular to the ab plane": 1.65, "at 4° from a": 1.86, "along b": 1.97}, "birefringence_at_long_wavelengths": 0.216, "birefringence_at_589_nm": 0.32, "abbe_number": 8.0, "onset_of_direct_absorption_at_1_per_μm_eV": 2.9, "onset_above_band_gap_eV": 0.03, "onset_of_direct_absorption_at_10_per_μm_eV": 2.96, "direct_absorption_at_589_nm_per_μm": 0, "efficiency_of_an_ideal_solar_cell_0.5_μm_thick_by_direct_absorption_percent": 5.8}, "structure": {"cell": {"a": 4.118, "b": 7.133, "c": 11.74, "beta": 105.46}, "sites": [["Cu", "2a", 0, 0, 0], ["O", "4e", 0.158, 0.0599, 0.1691], ["O", "4e", 0.2462, 0.057, 0.707], ["H", "4e", 0.0006, 0.517, 0.2848], ["H", "4e", 0.2114, 0.1909, 0.6877], ["H", "4e", 0.2273, 0.5092, 0.1327], ["H", "4e", 0.3793, 0.0018, 0.2092], ["Br", "4e", 0.4113, 0.7525, 0.5207]], "relaxed_in": "r²SCAN+rVV10", "starting_structure": "a calculated one from the Materials Project"}, "ground_state": {"method": "r²SCAN+rVV10", "program": "dft", "energy_above_hull_meV_per_atom": 0, "magnetic_order": "antiferromagnetic"}, "notes_on_the_results": {"notes": ["Every transition is moved up by 1.59 eV, which makes the least direct gap 2.89 eV, as in HSE06. That is also its band gap, to within 0.02 eV.", "The transition across r²SCAN+rVV10's least direct gap is forbidden or nearly so: its Kane energy 2|p|²/m is under 0.01 eV. The first transition at that point whose mean Kane energy is 1 eV or more lies 1.73 eV higher. But absorption is strong just above that gap, so the transition across the least direct gap doesn't describe the edge.", "Some polarisation reaches 1 per μm at 2.89 eV, and at 3.51 eV all of them do, a spread of 0.62 eV. The first polarisation lies along b and the last at 6° from c, 90° apart.", "Up to 10 eV, the mean ε₂, smoothed by 0.1 eV, has peaks of 1.9 at 3.1 eV, 1.5 at 4.4 eV, 0.39 at 5.8 eV and 1.1 at 6.4 eV.", "Sunlight (AM1.5G) offers 2.6 mA/cm² above the band gap of 2.87 eV, of which a film 500 nm thick on a mirror, with no reflection at its front, absorbs 2.4. With only the radiative loss of a perfect absorber with that gap, a film's efficiency would be 5.8%. That is as uncertain as the absorption near the edge.", "The shift exceeds the gap that it corrects, so the strength of the absorption near the edge is uncertain. Where that absorption is strong, the index is uncertain too, even at long wavelengths. In a magnet one shift for all transitions is crude, and those within an ion's own shell, which colour many such crystals, are missing."]}, "run_times": {"this_property": ["HSE06 single point with band energies (60 atoms, 12 k-points, bands at 5 k-points, spin-polarised): 79 s on 32 vCPUs (AMD EPYC).", "r²SCAN+rVV10 single point with independent-particle optics (60 atoms, 64 k-points, 32-point k-mesh for the optics, 284 bands, k·p interpolation between the k-points, spin-polarised): 2.9 min on 16 vCPUs (AMD EPYC).", "r²SCAN+rVV10 single point with independent-particle optics (60 atoms, 64 k-points, 1 k-point for the optics, 73 empty bands, spin-polarised): 2.2 min on 16 vCPUs (AMD EPYC).", "Together these used 2.1 vCPU-hours."]}}